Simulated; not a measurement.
{"formula": "Hf2NbTe2", "space_group": "I4/mmm", "property": "electron–phonon coupling and superconductivity", "method": {"name": "Harmonic phonons and their coupling to the electrons by linear response in r²SCAN, without spin–orbit coupling, and then the isotropic Eliashberg equations, with an assumed μ* of 0.13, the conventional value (arXiv:cond-mat/9604124), which we take at the phonons' root mean square energy", "program": "dft", "known_error": "In our tests on 39 superconductors it gave 0.3 to 5.5 times the measured transition temperature, and typically 1.3 times, on 20 its λ was typically 1.5 times the value inferred from experiment, and a few metals that hardly superconduct, or don't, got transitions of up to 12 K."}, "notes": ["The mesh of phonons stands for a supercell 16 Å wide. The electrons' smearing of 0.4 eV, with which the phonons were calculated, can hide a weak charge-density wave. For the sums over the Fermi surface, the phonons and their coupling were interpolated onto a much denser mesh.", "A transition temperature of zero means that none was found down to 0.1 K.", "Our own script gets the gap at 0 K, which is Δ and not 2Δ, from the isotropic transition by Mitrović's fit, the coherence length from that gap, and the penetration depth from λ and the plasma energy, as means over directions for a crystal without defects."], "caution": "Some of these results are doubtful; see the notes after them.", "values": {"electron_phonon_coupling_lambda": 0.38, "lambda_by_the_element_that_moves": {"Hf": 0.15, "Nb": 0.09, "Te": 0.14}, "three_lowest_branches_share_of_lambda_percent": 27, "most_strongly_coupled_share_of_the_zone_that_gives_half_of_lambda_percent": 41, "superconducting_temperature_K": 0.15, "superconducting_temperature_at_other_mu_star_K": {"0.10": 0.42, "0.16": 0}, "superconducting_temperature_anisotropic_K": 0.18, "superconducting_temperature_by_mcmillans_formula_K": 0.18, "superconducting_temperature_by_allen_and_dynes_formula_K": 0.19, "superconducting_gap_meV": 0.024, "london_penetration_depth_nm": 66, "coherence_length_nm": 3300, "sommerfeld_coefficient_with_phonon_enhancement_mJ_per_K2_per_mol_of_formula_units": 7.2, "states_of_both_spins_at_fermi_level_per_eV_per_atom": 0.45, "plasma_energy_eV": 3.5, "root_mean_square_fermi_speed_1e6_m_per_s": 0.52, "coupling_weighted_logarithmic_mean_phonon_energy_meV": 13, "coupling_weighted_root_mean_square_phonon_energy_meV": 16, "lambda_times_mean_square_phonon_energy_meV2": 97, "phonon_energy_below_which_half_of_lambda_lies_meV": 15, "highest_phonon_energy_meV": 29}, "structure": {"cell": {"a": 3.646, "c": 18.064}, "sites": [["Hf", "4e", 0, 0, 0.4122], ["Nb", "2a", 0, 0, 0], ["Te", "4e", 0, 0, 0.1648]], "relaxed_in": "r²SCAN+rVV10", "starting_structure": "a calculated one from the Open Quantum Materials Database"}, "ground_state": {"method": "r²SCAN+rVV10", "program": "dft", "energy_above_hull_meV_per_atom": 0, "magnetic_order": "none"}, "notes_on_the_results": {"notes": ["The values aren't for the structure given, but for the one to which it relaxes again in r²SCAN without dispersion forces, where its volume is 3.6% larger and its cell's proportions change by 3%.", "The anisotropic transition temperature is from equations that let the gap vary over the Fermi surface, and follow the density of states away from the Fermi level. At a quarter of that temperature, the middle 90% of the states at the Fermi level have gaps of 0.019 to 0.032 meV, a spread of 50% of their mean. With a transition under 1 K, that spread is unsure, and isn't among the values.", "With an eighth of the points on the mesh for the Fermi surface, λ comes out within 1%, and the transition within 0.1 K. The full mesh's density of states is within 3% of the converged one. The phonons' own mesh wasn't refined. The phonons were calculated directly at none of the wavevectors that would double the primitive cell, so an instability there could be missed."]}, "run_times": {"this_property": ["r²SCAN single point (5 atoms, 100 k-points): 4 s on 4 vCPUs (Intel Xeon 6975P-C).", "r²SCAN relaxation, 2 runs (5 atoms): 11 s (800 k-points, 4 steps) and 12 s (324 k-points, 6 steps) on 4 vCPUs.", "r²SCAN DFPT electron–phonon coupling with its ground state, Boltzmann resistivity and Eliashberg equations (5 atoms, 200 k-points, 25-point q-mesh, 5,400-point fine k- and q-mesh): 8.2 min on 60 vCPUs (Intel Xeon).", "Together these used 8.2 vCPU-hours."]}}